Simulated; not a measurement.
{"series": "Grain boundaries in Co (fcc): symmetric tilt about [11-2]", "what_changes": "the tilt angle, which is 0° on (1-10)", "about": "These values are gathered from the members' own records, and the series may have further members that aren't given here. A pair of members is compared in the methods that have both. The methods disagree on it if two put it in opposite orders, each by more than any stated margin, and it's otherwise too close to tell if one is within that margin. Signs are counted likewise. A percentage is null where the mean size is within the margin. Agreement between methods doesn't show that they're right.", "quantities": [{"quantity": "the boundary's energy, in J/m²", "methods_and_checks": ["DFT at 0 K in the DFT code, on the lowest form that a search with potentials found, but for any that was set aside. The parted faces keep the boundary's repeat, with no larger reconstruction, and may keep part of the boundary. This sort missed its lab check, of clean boundaries in metals. The median of three of our higher-energy boundaries stood for a polycrystal. The energies were measured hot, and ours are at 0 K. Works of separation are unchecked."], "members": [{"member": "23.1°, Σ75 (7-51)[11-2] symmetric tilt boundary"}, {"member": "44.4°, Σ21 (4-21)[11-2] symmetric tilt boundary"}, {"member": "63.0°, Σ11 (113)[1-10] symmetric tilt boundary"}, {"member": "85.1°, Σ59 (7-13)[11-2] symmetric tilt boundary"}, {"member": "101.5°, Σ5 (210)[001] symmetric tilt boundary"}, {"member": "135.6°, Σ7 (321)[-111] symmetric tilt boundary"}, {"member": "143.8°, Σ83 (735)[11-2] symmetric tilt boundary"}, {"member": "180.0°, Σ3 (111)[1-10] symmetric tilt boundary"}]}, {"quantity": "the work of separation, in J/m²", "methods_and_checks": ["DFT at 0 K in the DFT code, on the lowest form that a search with potentials found, but for any that was set aside. The parted faces keep the boundary's repeat, with no larger reconstruction, and may keep part of the boundary. This sort missed its lab check, of clean boundaries in metals. The median of three of our higher-energy boundaries stood for a polycrystal. The energies were measured hot, and ours are at 0 K. Works of separation are unchecked."], "members": [{"member": "23.1°, Σ75 (7-51)[11-2] symmetric tilt boundary"}, {"member": "44.4°, Σ21 (4-21)[11-2] symmetric tilt boundary"}, {"member": "63.0°, Σ11 (113)[1-10] symmetric tilt boundary"}, {"member": "85.1°, Σ59 (7-13)[11-2] symmetric tilt boundary"}, {"member": "101.5°, Σ5 (210)[001] symmetric tilt boundary"}, {"member": "135.6°, Σ7 (321)[-111] symmetric tilt boundary"}, {"member": "143.8°, Σ83 (735)[11-2] symmetric tilt boundary"}, {"member": "180.0°, Σ3 (111)[1-10] symmetric tilt boundary"}]}, {"quantity": "the excess volume, in Å³/Å²", "methods_and_checks": ["DFT at 0 K in the DFT code, on the lowest form that a search with potentials found, but for any that was set aside. The parted faces keep the boundary's repeat, with no larger reconstruction, and may keep part of the boundary. This sort missed its lab check, of clean boundaries in metals. The median of three of our higher-energy boundaries stood for a polycrystal. The energies were measured hot, and ours are at 0 K. Works of separation are unchecked."], "members": [{"member": "23.1°, Σ75 (7-51)[11-2] symmetric tilt boundary"}, {"member": "44.4°, Σ21 (4-21)[11-2] symmetric tilt boundary"}, {"member": "63.0°, Σ11 (113)[1-10] symmetric tilt boundary"}, {"member": "85.1°, Σ59 (7-13)[11-2] symmetric tilt boundary"}, {"member": "101.5°, Σ5 (210)[001] symmetric tilt boundary"}, {"member": "135.6°, Σ7 (321)[-111] symmetric tilt boundary"}, {"member": "143.8°, Σ83 (735)[11-2] symmetric tilt boundary"}, {"member": "180.0°, Σ3 (111)[1-10] symmetric tilt boundary"}]}]}